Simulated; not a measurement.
{"series": "Ti on B's site in BAs, at each charge, as a scatterer of heat", "what_changes": "the charge", "about": "These values are gathered from the members' own records, and the series may have further members that aren't given here. A pair of members is compared in the methods that have both. The methods disagree on it if two put it in opposite orders, each by more than any stated margin, and it's otherwise too close to tell if one is within that margin. Signs are counted likewise. A percentage is null where the mean size is within the margin. Agreement between methods doesn't show that they're right.", "quantities": [{"quantity": "the thermal resistivity that 1e20 defects per cm³ add at 300 K, in m K/kW", "methods_and_checks": ["Each value is from VASP's force constants in that method, our T-matrix for one defect, and phono3py's Boltzmann equation, with our own sum over the three lowest branches. HSE06 and PBEsol take part of their force constants from r²SCAN, so the three aren't independent. Scattering by free carriers is left out, and for dopants that give them the measured added resistivity is typically four times r²SCAN's. For other impurities r²SCAN's is typically off by a factor of 1.6, either way. Both missed our pass mark of 1.5. Defects nearly always lower the conductivity, so the tally of signs says little here."], "members": [{"member": "a charge of 0", "note": "It's rough in r²SCAN, for a reason that its own record gives. In r²SCAN the guest has moved 1.9 Å off the site of the B that it replaces, so it isn't a plain substitution, and is more like an interstitial beside a vacancy.", "r²SCAN": 13.2}, {"member": "a charge of −1", "note": "In r²SCAN the guest has moved 1.9 Å off the site of the B that it replaces, so it isn't a plain substitution, and is more like an interstitial beside a vacancy.", "r²SCAN": 11.3, "HSE06": 10.6, "PBEsol": 11.0}]}, {"quantity": "the fall in the conductivity, as a mean over directions, at 300 K with 1e20 defects per cm³, in per cent", "methods_and_checks": ["Each value is from VASP's force constants in that method, our T-matrix for one defect, and phono3py's Boltzmann equation, with our own sum over the three lowest branches. HSE06 and PBEsol take part of their force constants from r²SCAN, so the three aren't independent. Scattering by free carriers is left out, and for dopants that give them the measured added resistivity is typically four times r²SCAN's. For other impurities r²SCAN's is typically off by a factor of 1.6, either way. Both missed our pass mark of 1.5. Defects nearly always lower the conductivity, so the tally of signs says little here."], "members": [{"member": "a charge of 0", "note": "It's rough in r²SCAN, for a reason that its own record gives. In r²SCAN the guest has moved 1.9 Å off the site of the B that it replaces, so it isn't a plain substitution, and is more like an interstitial beside a vacancy.", "r²SCAN": 95.0}, {"member": "a charge of −1", "note": "In r²SCAN the guest has moved 1.9 Å off the site of the B that it replaces, so it isn't a plain substitution, and is more like an interstitial beside a vacancy.", "r²SCAN": 94.2, "HSE06": 94.5, "PBEsol": 93.2}]}, {"quantity": "the guest's mean stiffness against being moved alone, as a change in per cent from that of the atom that it replaces", "methods_and_checks": ["Each value is from VASP's force constants in that method, our T-matrix for one defect, and phono3py's Boltzmann equation, with our own sum over the three lowest branches. HSE06 and PBEsol take part of their force constants from r²SCAN, so the three aren't independent. Scattering by free carriers is left out, and for dopants that give them the measured added resistivity is typically four times r²SCAN's. For other impurities r²SCAN's is typically off by a factor of 1.6, either way. Both missed our pass mark of 1.5."], "members": [{"member": "a charge of 0", "note": "It's rough in r²SCAN, for a reason that its own record gives. In r²SCAN the guest has moved 1.9 Å off the site of the B that it replaces, so it isn't a plain substitution, and is more like an interstitial beside a vacancy.", "r²SCAN": 18.0}, {"member": "a charge of −1", "note": "In r²SCAN the guest has moved 1.9 Å off the site of the B that it replaces, so it isn't a plain substitution, and is more like an interstitial beside a vacancy.", "r²SCAN": 14.0, "HSE06": 7.0, "PBEsol": 27.0}]}]}